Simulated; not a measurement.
{"formula": "Rb2PbCl4F2", "space_group": "C2/m", "property": "refractive index and optical absorption", "method": {"name": "r²SCAN+rVV10 by independent particles, moved to HSE06's gap, without excitons, local fields, phonons or spin–orbit coupling", "program": "dft", "known_error": "In our tests on 54 crystals with direct gaps over 1.2 eV, it missed the refractive index measured below the gap by 3% on average, while Abbe numbers were about a quarter too high, and absorption near the edge was often only half the measured."}, "notes": ["If p, d or f levels of Pb form a band edge, spin–orbit coupling mixes them, which can brighten a weak or forbidden transition, though not one that parity forbids, and can shrink the spread between polarisations.", "The onsets share the error of HSE06's gap. In our tests on 150 semiconductors to which it gave 1 to 4 eV, HSE06 missed the measured gap by 0.3 eV on average, and was up to about 1 eV too narrow in ionic ones.", "If this is a halide perovskite, its gap with the coupling is far too narrow: in our tests by 0.5 eV with germanium, and in static cubic cells by 1.1 to 2.1 with tin and 1.5 with lead.", "The remaining notes are on the crystal's structure and ground state.", "The gap of a halide in r²SCAN+rVV10 is typically 25 to 35% too narrow, by our tests."], "structure": {"cell": {"a": 11.386, "b": 7.089, "c": 5.716, "beta": 101.47}, "sites": [["Rb", "4i", 0.3306, 0, 0.6791], ["Pb", "2a", 0, 0, 0], ["Cl", "8j", 0.0987, 0.2549, 0.7997], ["F", "4i", 0.1494, 0, 0.282]], "relaxed_in": "r²SCAN+rVV10", "starting_structure": "a calculated one from the Alexandria database"}, "values": {"refractive_index_at_long_wavelengths": 1.75, "electronic_permittivity": 3.06, "refractive_index_at_589_nm": 1.8, "refractive_index_at_589_nm_by_polarisation": {"at 49° from c": 1.68, "at 38° from a": 1.83, "along b": 1.88}, "birefringence_at_long_wavelengths": 0.158, "birefringence_at_589_nm": 0.198, "abbe_number": 19, "onset_of_direct_absorption_at_1_per_μm_eV": 3.51, "onset_above_band_gap_eV": 0.43, "onset_of_direct_absorption_at_10_per_μm_eV": 3.69, "direct_absorption_at_589_nm_per_μm": 0, "efficiency_of_an_ideal_solar_cell_0.5_μm_thick_by_direct_absorption_percent": 1.2}, "ground_state": {"method": "r²SCAN+rVV10", "program": "dft", "energy_above_hull_meV_per_atom": 28, "magnetic_order": "none"}, "notes_on_the_results": {"notes": ["Every transition is moved up by 0.83 eV, which makes the least direct gap 3.08 eV, as in HSE06. That is also its band gap.", "The transition across r²SCAN+rVV10's least direct gap, at Γ, is forbidden or nearly so: its Kane energy 2|p|²/m is under 0.01 eV. The first transition at that point whose mean Kane energy is 1 eV or more lies 0.44 eV higher.", "Direct absorption that is under 1 per μm, but can still matter in a thick piece, begins at the least direct gap of 3.08 eV.", "Some polarisation reaches 1 per μm at 3.49 eV, and at 3.67 eV all of them do, a spread of 0.18 eV. The first polarisation lies at 50° from c and the last at 39° from a, 89° apart.", "Up to 10 eV, the mean ε₂, smoothed by 0.1 eV, has peaks of 1.4 at 3.9 eV, 1.7 at 5.2 eV, 4.4 at 6.4 eV and 4.1 at 9.5 eV.", "Sunlight (AM1.5G) offers 1.5 mA/cm² above the band gap of 3.08 eV, of which a film 500 nm thick on a mirror, with no reflection at its front, absorbs 0.5. With only the radiative loss of a perfect absorber with that gap, a film's efficiency would be 1.2%."]}, "run_times": {"this_property": ["HSE06 single point with band energies (9 atoms, 48 k-points, bands at 3 k-points): 27 s on 16 vCPUs (Intel Xeon).", "r²SCAN+rVV10 single point with independent-particle optics (9 atoms, 72 k-points, 79 bands, k·p interpolation between the k-points): 59 s on 4 vCPUs (Intel Xeon).", "r²SCAN+rVV10 single point with independent-particle optics (9 atoms, 72 k-points, 1 k-point for the optics, 17 empty bands): 33 s on 4 vCPUs (Intel Xeon).", "Together these used 13 vCPU-minutes."]}}